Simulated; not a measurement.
{"formula": "C16H17NO6", "space_group": "P-1", "property": "electric field gradients and quadrupole couplings", "method": {"name": "r²SCAN+rVV10", "program": "dft", "known_error": "In our tests on 74 crystals, 83 quadrupole couplings of various elements lay typically 10% from the measured ones, and within 25% four times in five, though small ones can be far off."}, "notes": ["The gradients are for atoms at rest. Vzz is the tensor's principal value of largest size. A coupling is the size of eQVzz/h, for the isotope's tabulated quadrupole moment Q (Stone, IAEA, INDC(NDS)-0833, 2021). A site's number counts its element's sites in the structure's order.", "Our tests had no ²H, and no ¹⁴N in a molecule. Where water or a CH₃, NH₃ or NH₄ group turns, a measured coupling is an average, and can be far smaller."], "caution": "Some of these results are doubtful; see the notes after them.", "values": {"sites": {"C1": {"Vzz_1e21_V_per_m2": -0.54, "asymmetry": 0.54}, "C2": {"Vzz_1e21_V_per_m2": 5.51, "asymmetry": 0.08}, "C3": {"Vzz_1e21_V_per_m2": 3.35, "asymmetry": 0.25}, "C4": {"Vzz_1e21_V_per_m2": 3.47, "asymmetry": 0.18}, "C5": {"Vzz_1e21_V_per_m2": -3.2, "asymmetry": 0.49}, "C6": {"Vzz_1e21_V_per_m2": 3.67, "asymmetry": 0.31}, "C7": {"Vzz_1e21_V_per_m2": 5.17, "asymmetry": 0.18}, "C8": {"Vzz_1e21_V_per_m2": 2.72, "asymmetry": 0.37}, "C9": {"Vzz_1e21_V_per_m2": 2.6, "asymmetry": 0.55}, "C10": {"Vzz_1e21_V_per_m2": 3.15, "asymmetry": 0.24}, "C11": {"Vzz_1e21_V_per_m2": -3.34, "asymmetry": 0.94}, "C12": {"Vzz_1e21_V_per_m2": 3.34, "asymmetry": 0.14}, "C13": {"Vzz_1e21_V_per_m2": 3.24, "asymmetry": 0.08}, "C14": {"Vzz_1e21_V_per_m2": 3.02, "asymmetry": 0.58}, "C15": {"Vzz_1e21_V_per_m2": 0.77, "asymmetry": 0.37}, "C16": {"Vzz_1e21_V_per_m2": 0.78, "asymmetry": 0.81}, "H1": {"Vzz_1e21_V_per_m2": 2.73, "asymmetry": 0.02, "isotope": "2H", "quadrupole_coupling_size_MHz": 0.189, "highest_NQR_line_MHz": 0.143}, "H2": {"Vzz_1e21_V_per_m2": 2.77, "asymmetry": 0.02, "isotope": "2H", "quadrupole_coupling_size_MHz": 0.192, "highest_NQR_line_MHz": 0.145}, "H3": {"Vzz_1e21_V_per_m2": 2.86, "asymmetry": 0.03, "isotope": "2H", "quadrupole_coupling_size_MHz": 0.198, "highest_NQR_line_MHz": 0.15}, "H4": {"Vzz_1e21_V_per_m2": 2.86, "asymmetry": 0.04, "isotope": "2H", "quadrupole_coupling_size_MHz": 0.198, "highest_NQR_line_MHz": 0.15}, "H5": {"Vzz_1e21_V_per_m2": 2.93, "asymmetry": 0.04, "isotope": "2H", "quadrupole_coupling_size_MHz": 0.202, "highest_NQR_line_MHz": 0.154}, "H6": {"Vzz_1e21_V_per_m2": 2.69, "asymmetry": 0.08, "isotope": "2H", "quadrupole_coupling_size_MHz": 0.186, "highest_NQR_line_MHz": 0.143}, "H7": {"Vzz_1e21_V_per_m2": 2.56, "asymmetry": 0.03, "isotope": "2H", "quadrupole_coupling_size_MHz": 0.177, "highest_NQR_line_MHz": 0.134}, "H8": {"Vzz_1e21_V_per_m2": 2.86, "asymmetry": 0.05, "isotope": "2H", "quadrupole_coupling_size_MHz": 0.198, "highest_NQR_line_MHz": 0.15}, "H9": {"Vzz_1e21_V_per_m2": 2.83, "asymmetry": 0.05, "isotope": "2H", "quadrupole_coupling_size_MHz": 0.196, "highest_NQR_line_MHz": 0.149}, "H10": {"Vzz_1e21_V_per_m2": 2.76, "asymmetry": 0.04, "isotope": "2H", "quadrupole_coupling_size_MHz": 0.191, "highest_NQR_line_MHz": 0.145}, "H11": {"Vzz_1e21_V_per_m2": 2.85, "asymmetry": 0.04, "isotope": "2H", "quadrupole_coupling_size_MHz": 0.197, "highest_NQR_line_MHz": 0.15}, "H12": {"Vzz_1e21_V_per_m2": 2.68, "asymmetry": 0.03, "isotope": "2H", "quadrupole_coupling_size_MHz": 0.185, "highest_NQR_line_MHz": 0.14}, "H13": {"Vzz_1e21_V_per_m2": 2.74, "asymmetry": 0.03, "isotope": "2H", "quadrupole_coupling_size_MHz": 0.19, "highest_NQR_line_MHz": 0.144}, "H14": {"Vzz_1e21_V_per_m2": 2.84, "asymmetry": 0.03, "isotope": "2H", "quadrupole_coupling_size_MHz": 0.196, "highest_NQR_line_MHz": 0.149}, "H15": {"Vzz_1e21_V_per_m2": 2.7, "asymmetry": 0.07, "isotope": "2H", "quadrupole_coupling_size_MHz": 0.187, "highest_NQR_line_MHz": 0.143}, "H16": {"Vzz_1e21_V_per_m2": 2.85, "asymmetry": 0.05, "isotope": "2H", "quadrupole_coupling_size_MHz": 0.197, "highest_NQR_line_MHz": 0.15}, "H17": {"Vzz_1e21_V_per_m2": 2.8, "asymmetry": 0.03, "isotope": "2H", "quadrupole_coupling_size_MHz": 0.194, "highest_NQR_line_MHz": 0.147}, "O1": {"Vzz_1e21_V_per_m2": -17.1, "asymmetry": 0.32, "isotope": "17O", "quadrupole_coupling_size_MHz": 10.6, "highest_NQR_line_MHz": 3.12}, "O2": {"Vzz_1e21_V_per_m2": -22.2, "asymmetry": 0.65, "isotope": "17O", "quadrupole_coupling_size_MHz": 13.8, "highest_NQR_line_MHz": 3.86}, "O3": {"Vzz_1e21_V_per_m2": -22.3, "asymmetry": 0.63, "isotope": "17O", "quadrupole_coupling_size_MHz": 13.8, "highest_NQR_line_MHz": 3.88}, "O4": {"Vzz_1e21_V_per_m2": 15.6, "asymmetry": 0.36, "isotope": "17O", "quadrupole_coupling_size_MHz": 9.64, "highest_NQR_line_MHz": 2.82}, "O5": {"Vzz_1e21_V_per_m2": -18.7, "asymmetry": 0.88, "isotope": "17O", "quadrupole_coupling_size_MHz": 11.6, "highest_NQR_line_MHz": 3.13}, "O6": {"Vzz_1e21_V_per_m2": -14.6, "asymmetry": 0.03, "isotope": "17O", "quadrupole_coupling_size_MHz": 9.05, "highest_NQR_line_MHz": 2.71}, "N": {"Vzz_1e21_V_per_m2": -2.4, "asymmetry": 0.08, "Vzz_axis": "at 62° to its shortest bond (to O)", "isotope": "14N", "quadrupole_coupling_size_MHz": 1.19, "highest_NQR_line_MHz": 0.913}}}, "structure": {"cell": {"a": 7.154, "b": 10.274, "c": 11.607, "alpha": 115.68, "beta": 102.22, "gamma": 96.58}, "sites": [["C", "2i", 0.0406, 0.2147, 0.2731], ["C", "2i", 0.104, 0.0725, 0.2046], ["C", "2i", 0.1291, 0.3535, 0.8666], ["C", "2i", 0.1691, 0.3873, 0.9998], ["C", "2i", 0.2019, 0.4619, 0.8362], ["C", "2i", 0.2337, 0.3245, 0.369], ["C", "2i", 0.2513, 0.482, 0.3932], ["C", "2i", 0.2657, 1.0049, 0.6111], ["C", "2i", 0.2837, 0.5263, 0.0992], ["C", "2i", 0.317, 0.601, 0.9332], ["C", "2i", 0.3356, 0.5626, 0.2424], ["C", "2i", 0.3286, 0.1097, 0.2446], ["C", "2i", 0.3596, 0.6322, 0.0657], ["C", "2i", 0.3774, 0.9084, 0.6039], ["C", "2i", 0.4039, 0.0486, 0.1238], ["C", "2i", 0.4033, 0.0528, 0.3455], ["H", "2i", -0.0231, 0.2454, 0.1965], ["H", "2i", 0.0715, 0.7994, 0.6799], ["H", "2i", 0.0428, 0.2456, 0.7881], ["H", "2i", 0.1132, 0.3042, 0.0253], ["H", "2i", 0.1069, 0.9677, 0.5714], ["H", "2i", 0.1459, 0.5307, 0.4441], ["H", "2i", 0.2602, 0.3266, 0.4665], ["H", "2i", 0.3082, 0.7909, 0.5583], ["H", "2i", 0.3283, 0.1229, 0.6531], ["H", "2i", 0.3449, 0.0903, 0.0552], ["H", "2i", 0.3729, 0.6804, 0.9035], ["H", "2i", 0.3434, 0.1038, 0.4299], ["H", "2i", 0.3444, 0.9327, 0.2984], ["H", "2i", 0.3558, 0.9276, 0.0713], ["H", "2i", 0.3987, 0.5504, 0.4524], ["H", "2i", 0.4525, 0.7381, 0.144], ["H", "2i", 0.4357, 0.9206, 0.8455], ["O", "2i", -0.0008, 0.9497, 0.1308], ["O", "2i", 0.0588, 0.3055, 0.6105], ["O", "2i", 0.2082, 0.531, 0.6726], ["O", "2i", 0.2048, 0.4795, 0.2649], ["O", "2i", 0.3823, 0.2685, 0.308], ["O", "2i", 0.4795, 0.6558, 0.3269], ["N", "2i", 0.1539, 0.4301, 0.6965]], "relaxed_in": "r²SCAN+rVV10", "starting_structure": "a measured one from the Crystallography Open Database"}, "ground_state": {"method": "r²SCAN+rVV10", "program": "dft", "energy_above_hull_meV_per_atom": 303, "magnetic_order": "none"}, "notes_on_the_results": {"notes": ["By Löwdin's projections, N's p orbital along the axis of Vzz holds 1.13 electrons, and the two across it 1.06 each on average. These counts move charge from anions to cations, so they compare only between sites with like neighbours, and to about 0.03 electron. In our tests an imbalance of under 0.2 electron followed the gradient poorly.", "Where the asymmetry is near 1, Vzz's sign and axis say little.", "The remaining notes are on the crystal's structure and ground state.", "Its volume ends 9% smaller than in the measured structure from which it began. The calculation leaves out thermal and zero-point expansion.", "In our tests on crystals of molecules, so narrow a gap in r²SCAN+rVV10 was typically 25 to 40% narrower than HSE06's, which may itself be too narrow."]}, "run_times": {"this_property": ["r²SCAN+rVV10 single point with electric field gradients (80 atoms, 60 k-points): 45 s on 16 vCPUs (AMD EPYC).", "r²SCAN+rVV10 single point (80 atoms, 60 k-points): 59 s on 16 vCPUs (Intel Xeon).", "Together these used 28 vCPU-minutes."]}}